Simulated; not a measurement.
{"series": "Hf on Ga in GaN", "what_changes": "the dopant's concentration, and with it the shape of its ordered array", "about": "These values are gathered from the members' own records, and the series may have further members that aren't given here. A pair of members is compared in the methods that have both. The methods disagree on it if two put it in opposite orders, each by more than any stated margin, and it's otherwise too close to tell if one is within that margin. Signs are counted likewise. A percentage is null where the mean size is within the margin. Agreement between methods doesn't show that they're right.", "quantities": [{"quantity": "free electrons for each dopant, with holes negative", "methods_and_checks": ["Plane-wave PAW calculations in VASP 6.6.1 (our patched build) of ordered supercells with the undoped lattice, on r²SCAN's structures (with rVV10 in a layered host), with no spin–orbit coupling. Our own script unfolds their bands onto the host's."], "members": [{"member": "1.39% of the Ga sites (6.1×10²⁰ cm⁻³)", "r²SCAN": 1.0, "TASK": 1.0, "LAK": 1.0}, {"member": "2.78% of the Ga sites (1.2×10²¹ cm⁻³)", "HSE06": 1.0, "r²SCAN": 1.0, "TASK": 1.0, "LAK": 1.0}, {"member": "6.25% of the Ga sites (2.7×10²¹ cm⁻³)", "note": "In HSE06, r²SCAN, TASK and LAK its effect on the Fermi level is uncertain. In HSE06, r²SCAN, TASK and LAK it mixes so much with the band that its mass is rough.", "HSE06": 1.0, "r²SCAN": 1.0, "TASK": 1.0, "LAK": 1.0}], "agreement": {"margin": 0.15, "all methods": {"on_each_member's_sign": {"agree": 3, "disagree": 0}, "on_each_pair's_order": {"agree": 0, "disagree": 0, "too_close_to_tell": 3}}, "TASK against r²SCAN": {"on_each_member's_sign": {"agree": 3, "disagree": 0}, "on_each_pair's_order": {"agree": 0, "disagree": 0, "too_close_to_tell": 3}, "mean_difference": 0.0, "mean_absolute_difference_as_percent_of_the_mean_size": 0.0, "mean_absolute_difference_in_changes_between_members_as_percent_of_their_mean_size": null}, "LAK against r²SCAN": {"on_each_member's_sign": {"agree": 3, "disagree": 0}, "on_each_pair's_order": {"agree": 0, "disagree": 0, "too_close_to_tell": 3}, "mean_difference": 0.0, "mean_absolute_difference_as_percent_of_the_mean_size": 0.0, "mean_absolute_difference_in_changes_between_members_as_percent_of_their_mean_size": null}, "HSE06 against r²SCAN": {"on_each_member's_sign": {"agree": 2, "disagree": 0}, "on_each_pair's_order": {"agree": 0, "disagree": 0, "too_close_to_tell": 1}, "mean_difference": 0.0, "mean_absolute_difference_as_percent_of_the_mean_size": 0.0, "mean_absolute_difference_in_changes_between_members_as_percent_of_their_mean_size": null}}}, {"quantity": "the change in the gap between the host's band edges, at the undoped lattice, in eV", "methods_and_checks": ["Plane-wave PAW calculations in VASP 6.6.1 (our patched build) of ordered supercells with the undoped lattice, on r²SCAN's structures (with rVV10 in a layered host), with no spin–orbit coupling. Our own script unfolds their bands onto the host's. None of these functionals has the carriers' dynamical screening, which narrows a real doped crystal's gap, and only the hybrid has part of their exchange. The gap's narrowing by carriers missed our check: for Si in β-Ga₂O₃ and Zn in GaAs, HSE06 gave only about 12% of that inferred from measurements, and the meta-GGAs about 5%. For 11 isovalent dopants in tetrahedral hosts and In₂O₃, HSE06's change of gap, with the lattice free, always had the measured sign, and a median error of 0.02 eV, or 18% (15 to 34% in the meta-GGAs). It missed our check on the differences between one host's dopants. The array's shape matters. For 147 dopants in two shapes of cell, scaled to one concentration, r²SCAN's change of gap differed by a median of 0.012 eV (28% of it), and for one in ten by over 0.04 eV, or more than its own size. The edges are the host's own, at Γ and at Γ, and each is the mean of any states that the dopant splits, at one k-point of the cell. Its own states, a split-off one or another valley may lie further into the gap."], "members": [{"member": "1.39% of the Ga sites (6.1×10²⁰ cm⁻³)", "r²SCAN": 0.035, "TASK": 0.026, "LAK": 0.033}, {"member": "2.78% of the Ga sites (1.2×10²¹ cm⁻³)", "HSE06": -0.054, "r²SCAN": 0.053, "TASK": 0.036, "LAK": 0.05}, {"member": "6.25% of the Ga sites (2.7×10²¹ cm⁻³)", "note": "In HSE06, r²SCAN, TASK and LAK its effect on the Fermi level is uncertain. In HSE06, r²SCAN, TASK and LAK it mixes so much with the band that its mass is rough.", "HSE06": -0.154, "r²SCAN": 0.054, "TASK": 0.008, "LAK": 0.045}], "agreement": {"margin": 0.01, "all methods": {"on_each_member's_sign": {"agree": 1, "disagree": 2}, "on_each_pair's_order": {"agree": 0, "disagree": 1, "too_close_to_tell": 2}}, "TASK against r²SCAN": {"on_each_member's_sign": {"agree": 2, "disagree": 0, "too_close_to_tell": 1}, "on_each_pair's_order": {"agree": 0, "disagree": 1, "too_close_to_tell": 2}, "mean_difference": -0.024, "mean_absolute_difference_as_percent_of_the_mean_size": 50.7, "mean_absolute_difference_in_changes_between_members_as_percent_of_their_mean_size": 194.7}, "LAK against r²SCAN": {"on_each_member's_sign": {"agree": 3, "disagree": 0}, "on_each_pair's_order": {"agree": 2, "disagree": 0, "too_close_to_tell": 1}, "mean_difference": -0.00467, "mean_absolute_difference_as_percent_of_the_mean_size": 9.9, "mean_absolute_difference_in_changes_between_members_as_percent_of_their_mean_size": 36.8}, "HSE06 against r²SCAN": {"on_each_member's_sign": {"agree": 0, "disagree": 2}, "on_each_pair's_order": {"agree": 0, "disagree": 0, "too_close_to_tell": 1}, "mean_difference": -0.158, "mean_absolute_difference_as_percent_of_the_mean_size": 294.4, "mean_absolute_difference_in_changes_between_members_as_percent_of_their_mean_size": null}}}, {"quantity": "the change in the gap once the lattice is free, in eV", "methods_and_checks": ["Plane-wave PAW calculations in VASP 6.6.1 (our patched build) of ordered supercells with the undoped lattice, on r²SCAN's structures (with rVV10 in a layered host), with no spin–orbit coupling. Our own script unfolds their bands onto the host's. None of these functionals has the carriers' dynamical screening, which narrows a real doped crystal's gap, and only the hybrid has part of their exchange. The gap's narrowing by carriers missed our check: for Si in β-Ga₂O₃ and Zn in GaAs, HSE06 gave only about 12% of that inferred from measurements, and the meta-GGAs about 5%. For 11 isovalent dopants in tetrahedral hosts and In₂O₃, HSE06's change of gap, with the lattice free, always had the measured sign, and a median error of 0.02 eV, or 18% (15 to 34% in the meta-GGAs). It missed our check on the differences between one host's dopants. The array's shape matters. For 147 dopants in two shapes of cell, scaled to one concentration, r²SCAN's change of gap differed by a median of 0.012 eV (28% of it), and for one in ten by over 0.04 eV, or more than its own size. The edges are the host's own, at Γ and at Γ, and each is the mean of any states that the dopant splits, at one k-point of the cell. Its own states, a split-off one or another valley may lie further into the gap. To that is added the undoped host's change of gap, in r²SCAN, under the strain that would free the doped cell."], "members": [{"member": "1.39% of the Ga sites (6.1×10²⁰ cm⁻³)", "r²SCAN": -0.014, "TASK": -0.023, "LAK": -0.016}, {"member": "2.78% of the Ga sites (1.2×10²¹ cm⁻³)", "HSE06": -0.151, "r²SCAN": -0.044, "TASK": -0.061, "LAK": -0.047}, {"member": "6.25% of the Ga sites (2.7×10²¹ cm⁻³)", "note": "In HSE06, r²SCAN, TASK and LAK its effect on the Fermi level is uncertain. In HSE06, r²SCAN, TASK and LAK it mixes so much with the band that its mass is rough.", "HSE06": -0.37, "r²SCAN": -0.162, "TASK": -0.208, "LAK": -0.171}], "agreement": {"margin": 0.01, "all methods": {"on_each_member's_sign": {"agree": 3, "disagree": 0}, "on_each_pair's_order": {"agree": 3, "disagree": 0}}, "TASK against r²SCAN": {"on_each_member's_sign": {"agree": 3, "disagree": 0}, "on_each_pair's_order": {"agree": 3, "disagree": 0}, "mean_difference": -0.024, "mean_absolute_difference_as_percent_of_the_mean_size": 32.7, "mean_absolute_difference_in_changes_between_members_as_percent_of_their_mean_size": 25.0}, "LAK against r²SCAN": {"on_each_member's_sign": {"agree": 3, "disagree": 0}, "on_each_pair's_order": {"agree": 3, "disagree": 0}, "mean_difference": -0.00467, "mean_absolute_difference_as_percent_of_the_mean_size": 6.4, "mean_absolute_difference_in_changes_between_members_as_percent_of_their_mean_size": 4.7}, "HSE06 against r²SCAN": {"on_each_member's_sign": {"agree": 2, "disagree": 0}, "on_each_pair's_order": {"agree": 1, "disagree": 0}, "mean_difference": -0.158, "mean_absolute_difference_as_percent_of_the_mean_size": 152.9, "mean_absolute_difference_in_changes_between_members_as_percent_of_their_mean_size": 85.6}}}, {"quantity": "the Fermi level's depth into the conduction band, in eV", "methods_and_checks": ["Plane-wave PAW calculations in VASP 6.6.1 (our patched build) of ordered supercells with the undoped lattice, on r²SCAN's structures (with rVV10 in a layered host), with no spin–orbit coupling. Our own script unfolds their bands onto the host's. The rise of the absorption edge, or of the Fermi level over the valence edge, missed our check: for 10 donors in oxides and GaN, HSE06's was always above the measured one, by a median of 0.24 eV, or 82%, and the meta-GGAs' by 0.23 to 0.29 eV. It had the right order in 39 of the 41 pairs of one lab's samples that differ by over 0.05 eV. Between two shapes of cell, for 120 donors and acceptors in r²SCAN, the dopant's effect on the Fermi level differed by a median of 0.006 eV (2% of its depth), and for one in ten by over 0.04 eV (9%). Its effect on the mass differed by under 4% of the mass for nine in ten."], "members": [{"member": "1.39% of the Ga sites (6.1×10²⁰ cm⁻³)", "r²SCAN": 0.952, "TASK": 0.93, "LAK": 0.914}, {"member": "2.78% of the Ga sites (1.2×10²¹ cm⁻³)", "HSE06": 1.337, "r²SCAN": 1.308, "TASK": 1.301, "LAK": 1.271}, {"member": "6.25% of the Ga sites (2.7×10²¹ cm⁻³)", "note": "In HSE06, r²SCAN, TASK and LAK its effect on the Fermi level is uncertain. In HSE06, r²SCAN, TASK and LAK it mixes so much with the band that its mass is rough.", "HSE06": 1.889, "r²SCAN": 1.792, "TASK": 1.824, "LAK": 1.761}], "agreement": {"margin": 0.03, "all methods": {"on_each_member's_sign": {"agree": 3, "disagree": 0}, "on_each_pair's_order": {"agree": 3, "disagree": 0}}, "TASK against r²SCAN": {"on_each_member's_sign": {"agree": 3, "disagree": 0}, "on_each_pair's_order": {"agree": 3, "disagree": 0}, "mean_difference": 0.001, "mean_absolute_difference_as_percent_of_the_mean_size": 1.5, "mean_absolute_difference_in_changes_between_members_as_percent_of_their_mean_size": 6.4}, "LAK against r²SCAN": {"on_each_member's_sign": {"agree": 3, "disagree": 0}, "on_each_pair's_order": {"agree": 3, "disagree": 0}, "mean_difference": -0.0353, "mean_absolute_difference_as_percent_of_the_mean_size": 2.6, "mean_absolute_difference_in_changes_between_members_as_percent_of_their_mean_size": 0.8}, "HSE06 against r²SCAN": {"on_each_member's_sign": {"agree": 2, "disagree": 0}, "on_each_pair's_order": {"agree": 1, "disagree": 0}, "mean_difference": 0.063, "mean_absolute_difference_as_percent_of_the_mean_size": 4.1, "mean_absolute_difference_in_changes_between_members_as_percent_of_their_mean_size": 14.0}}}, {"quantity": "the electrons' optical mass, in free electron masses", "methods_and_checks": ["Plane-wave PAW calculations in VASP 6.6.1 (our patched build) of ordered supercells with the undoped lattice, on r²SCAN's structures (with rVV10 in a layered host), with no spin–orbit coupling. Our own script unfolds their bands onto the host's. The masses missed our check against measured plasma energies: for 10 pairs of host and dopant, HSE06's median error was 32%, and the meta-GGAs' 19 to 34%. In HSE06, Mo in In₂O₃ got no mass, and counts as a miss. P in Ge was within 1%, Sn in In₂O₃ about 10% too light, C in GaAs 45% too heavy, and Nb in SrTiO₃ 65% too light. Two labs' masses for Al in ZnO themselves differ by a factor of 1.8. Between two shapes of cell, for 120 donors and acceptors in r²SCAN, the dopant's effect on the Fermi level differed by a median of 0.006 eV (2% of its depth), and for one in ten by over 0.04 eV (9%). Its effect on the mass differed by under 4% of the mass for nine in ten."], "members": [{"member": "1.39% of the Ga sites (6.1×10²⁰ cm⁻³)", "r²SCAN": 0.374, "TASK": 0.366, "LAK": 0.377}, {"member": "2.78% of the Ga sites (1.2×10²¹ cm⁻³)", "HSE06": 0.442, "r²SCAN": 0.469, "TASK": 0.45, "LAK": 0.466}, {"member": "6.25% of the Ga sites (2.7×10²¹ cm⁻³)", "note": "In HSE06, r²SCAN, TASK and LAK its effect on the Fermi level is uncertain. In HSE06, r²SCAN, TASK and LAK it mixes so much with the band that its mass is rough.", "HSE06": 0.669, "r²SCAN": 0.743, "TASK": 0.688, "LAK": 0.747}], "agreement": {"margin": 0.05, "all methods": {"on_each_member's_sign": {"agree": 3, "disagree": 0}, "on_each_pair's_order": {"agree": 3, "disagree": 0}}, "TASK against r²SCAN": {"on_each_member's_sign": {"agree": 3, "disagree": 0}, "on_each_pair's_order": {"agree": 3, "disagree": 0}, "mean_difference": -0.0273, "mean_absolute_difference_as_percent_of_the_mean_size": 5.2, "mean_absolute_difference_in_changes_between_members_as_percent_of_their_mean_size": 12.7}, "LAK against r²SCAN": {"on_each_member's_sign": {"agree": 3, "disagree": 0}, "on_each_pair's_order": {"agree": 3, "disagree": 0}, "mean_difference": 0.00133, "mean_absolute_difference_as_percent_of_the_mean_size": 0.6, "mean_absolute_difference_in_changes_between_members_as_percent_of_their_mean_size": 1.9}, "HSE06 against r²SCAN": {"on_each_member's_sign": {"agree": 2, "disagree": 0}, "on_each_pair's_order": {"agree": 1, "disagree": 0}, "mean_difference": -0.0505, "mean_absolute_difference_as_percent_of_the_mean_size": 8.3, "mean_absolute_difference_in_changes_between_members_as_percent_of_their_mean_size": 17.2}}}, {"quantity": "the electrons' optical mass over that of the undoped host's rigid bands with as many, less one, in %", "methods_and_checks": ["Plane-wave PAW calculations in VASP 6.6.1 (our patched build) of ordered supercells with the undoped lattice, on r²SCAN's structures (with rVV10 in a layered host), with no spin–orbit coupling. Our own script unfolds their bands onto the host's. Between two shapes of cell, for 120 donors and acceptors in r²SCAN, the dopant's effect on the Fermi level differed by a median of 0.006 eV (2% of its depth), and for one in ten by over 0.04 eV (9%). Its effect on the mass differed by under 4% of the mass for nine in ten."], "members": [{"member": "1.39% of the Ga sites (6.1×10²⁰ cm⁻³)", "r²SCAN": 1.0, "TASK": 1.0, "LAK": 1.0}, {"member": "2.78% of the Ga sites (1.2×10²¹ cm⁻³)", "HSE06": -1.0, "r²SCAN": 1.0, "TASK": 1.0, "LAK": 1.0}, {"member": "6.25% of the Ga sites (2.7×10²¹ cm⁻³)", "note": "In HSE06, r²SCAN, TASK and LAK its effect on the Fermi level is uncertain. In HSE06, r²SCAN, TASK and LAK it mixes so much with the band that its mass is rough.", "HSE06": 9.0, "r²SCAN": 16.0, "TASK": 14.0, "LAK": 19.0}], "agreement": {"margin": 8.0, "all methods": {"on_each_member's_sign": {"agree": 1, "disagree": 0, "too_close_to_tell": 2}, "on_each_pair's_order": {"agree": 2, "disagree": 0, "too_close_to_tell": 1}}, "TASK against r²SCAN": {"on_each_member's_sign": {"agree": 1, "disagree": 0, "too_close_to_tell": 2}, "on_each_pair's_order": {"agree": 2, "disagree": 0, "too_close_to_tell": 1}, "mean_difference": -0.667, "mean_absolute_difference_as_percent_of_the_mean_size": null, "mean_absolute_difference_in_changes_between_members_as_percent_of_their_mean_size": 13.3}, "LAK against r²SCAN": {"on_each_member's_sign": {"agree": 1, "disagree": 0, "too_close_to_tell": 2}, "on_each_pair's_order": {"agree": 2, "disagree": 0, "too_close_to_tell": 1}, "mean_difference": 1.0, "mean_absolute_difference_as_percent_of_the_mean_size": null, "mean_absolute_difference_in_changes_between_members_as_percent_of_their_mean_size": 20.0}, "HSE06 against r²SCAN": {"on_each_member's_sign": {"agree": 1, "disagree": 0, "too_close_to_tell": 1}, "on_each_pair's_order": {"agree": 1, "disagree": 0}, "mean_difference": -4.5, "mean_absolute_difference_as_percent_of_the_mean_size": 52.9, "mean_absolute_difference_in_changes_between_members_as_percent_of_their_mean_size": 33.3}}}, {"quantity": "the rise of the vertical absorption edge with electrons, at the undoped lattice, in eV", "methods_and_checks": ["Plane-wave PAW calculations in VASP 6.6.1 (our patched build) of ordered supercells with the undoped lattice, on r²SCAN's structures (with rVV10 in a layered host), with no spin–orbit coupling. Our own script unfolds their bands onto the host's. None of these functionals has the carriers' dynamical screening, which narrows a real doped crystal's gap, and only the hybrid has part of their exchange. The rise of the absorption edge, or of the Fermi level over the valence edge, missed our check: for 10 donors in oxides and GaN, HSE06's was always above the measured one, by a median of 0.24 eV, or 82%, and the meta-GGAs' by 0.23 to 0.29 eV. It had the right order in 39 of the 41 pairs of one lab's samples that differ by over 0.05 eV."], "members": [{"member": "1.39% of the Ga sites (6.1×10²⁰ cm⁻³)", "r²SCAN": 1.105, "TASK": 1.077, "LAK": 1.064}, {"member": "2.78% of the Ga sites (1.2×10²¹ cm⁻³)", "HSE06": 1.478, "r²SCAN": 1.547, "TASK": 1.525, "LAK": 1.506}, {"member": "6.25% of the Ga sites (2.7×10²¹ cm⁻³)", "note": "In HSE06, r²SCAN, TASK and LAK its effect on the Fermi level is uncertain. In HSE06, r²SCAN, TASK and LAK it mixes so much with the band that its mass is rough.", "HSE06": 2.071, "r²SCAN": 2.168, "TASK": 2.159, "LAK": 2.124}], "agreement": {"margin": 0.03, "all methods": {"on_each_member's_sign": {"agree": 3, "disagree": 0}, "on_each_pair's_order": {"agree": 3, "disagree": 0}}, "TASK against r²SCAN": {"on_each_member's_sign": {"agree": 3, "disagree": 0}, "on_each_pair's_order": {"agree": 3, "disagree": 0}, "mean_difference": -0.0197, "mean_absolute_difference_as_percent_of_the_mean_size": 1.2, "mean_absolute_difference_in_changes_between_members_as_percent_of_their_mean_size": 1.8}, "LAK against r²SCAN": {"on_each_member's_sign": {"agree": 3, "disagree": 0}, "on_each_pair's_order": {"agree": 3, "disagree": 0}, "mean_difference": -0.042, "mean_absolute_difference_as_percent_of_the_mean_size": 2.6, "mean_absolute_difference_in_changes_between_members_as_percent_of_their_mean_size": 0.3}, "HSE06 against r²SCAN": {"on_each_member's_sign": {"agree": 2, "disagree": 0}, "on_each_pair's_order": {"agree": 1, "disagree": 0}, "mean_difference": -0.083, "mean_absolute_difference_as_percent_of_the_mean_size": 4.5, "mean_absolute_difference_in_changes_between_members_as_percent_of_their_mean_size": 4.5}}}, {"quantity": "the lattice's mean linear strain over the dopants' density, in Å³", "methods_and_checks": ["r²SCAN in VASP 6.6.1 (our patched build): the stress of an ordered supercell, relaxed at the undoped lattice, over the host's stiffness. Against measured lattices, for 17 dopants in Si, Ge, diamond, GaAs, GaSb and two oxides, the median error in the strain over the dopants' density was 0.25 Å³, or 9%, with every sign right, which passed our check. In those oxides, Nb's in SrTiO₃ was 1% too large, and Sn's in In₂O₃ 37% too small. It has no layered host."], "members": [{"member": "1.39% of the Ga sites (6.1×10²⁰ cm⁻³)", "r²SCAN": 3.96}, {"member": "2.78% of the Ga sites (1.2×10²¹ cm⁻³)", "r²SCAN": 3.92}, {"member": "6.25% of the Ga sites (2.7×10²¹ cm⁻³)", "note": "In HSE06, r²SCAN, TASK and LAK its effect on the Fermi level is uncertain. In HSE06, r²SCAN, TASK and LAK it mixes so much with the band that its mass is rough.", "r²SCAN": 3.84}]}]}